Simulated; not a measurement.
{"formula": "Ba3Ta2VO9", "space_group": "P-3m1", "property": "band gap and magnetic moments under pressure", "method": {"name": "r²SCAN+U (U = 1 eV on V), from cells of slightly less and more volume with the shape and atoms relaxed, at 0 K", "program": "dft", "known_error": "In our tests of r²SCAN on nine mostly stiff crystals without moments, the gap's dE/d ln V was on average 1.0 eV from the measured one and its dE/dP 7 meV per GPa, though a soft crystal's error per GPa can be many times that, and those tests say nothing of a magnet's slopes."}, "notes": ["The slopes leave out spin–orbit coupling, which can change them.", "The remaining notes are on the crystal's structure and ground state.", "In our tests on oxides, the gap in r²SCAN with a U missed measured ones by 0.5 eV on average, and was about as often too wide as too narrow.", "r²SCAN+U can choose the wrong magnetic order, or give one to a crystal that really has none."], "caution": "The crystal's structure or ground state is in some doubt; see the notes after the results.", "structure": {"cell": {"a": 5.782, "c": 7.11}, "sites": [["Ba", "1a", 0, 0, 0], ["Ba", "2d", "1/3", "2/3", 0.3376], ["Ta", "2d", "1/3", "2/3", 0.8248], ["V", "1b", 0, 0, 0.5], ["O", "3e", 0.5, 0, 0], ["O", "6i", 0.1719, 0.8281, 0.6756]], "relaxed_in": "r²SCAN+U (U = 1 eV on V)", "starting_structure": "a calculated one from the Alexandria database"}, "values": {"gap_slope_with_pressure_meV_per_GPa": -39.0, "gap_slope_with_log_volume_eV": 5.82, "least_direct_gap_slope_with_log_volume_eV": 5.15, "log_moment_slope_with_log_volume": 0.33, "hydrostatic_bulk_modulus_GPa": 149}, "ground_state": {"method": "r²SCAN+U", "program": "dft", "energy_above_hull_meV_per_atom": 0, "band_gap_eV": 1.29, "band_gap_with_spin_orbit_eV": 1.27, "magnetic_order": "antiferromagnetic"}, "notes_on_the_results": {"notes": ["With 2% less and more volume (steps of 0.02 in ln V), and the shape and atoms relaxed, in the same magnetic order, the pressure changes by +3.12 and −2.84 GPa, which is a bulk modulus of 149 GPa. Each 1% of volume changes a by 0.33% and c by 0.33%.", "The r²SCAN+U gap changes by −115 meV when squeezed and by +118 meV when stretched, so dE/d ln V is 5.82 eV and dE/dP is −39.0 meV per GPa.", "The least direct gap changes by −101 meV when squeezed and by +105 meV when stretched, so its dE/d ln V is 5.15 eV and its dE/dP is −34.5 meV per GPa.", "The integral of the spin density's size, which is 0.20 μB per atom, changes by −0.70% when squeezed and by +0.63% when stretched, so d ln m/d ln V is 0.33.", "The remaining notes are on the crystal's structure and ground state.", "A non-collinear magnetic order, of which none was calculated, is likely to be lower."]}, "run_times": {"this_property": ["r²SCAN+U relaxation in a fixed cell, 7 runs (30 atoms, 96 k-points, spin-polarised): from 32 s (1 step) to 62 s (5 steps) on 16 vCPUs (AMD EPYC), summing to 5.1 min.", "r²SCAN+U single point with band energies, 3 runs (30 atoms, 96 k-points, bands at 33 k-points, spin-polarised): 32 to 36 s each on 16 vCPUs (AMD EPYC), summing to 1.7 min.", "Together these used 1.8 vCPU-hours."]}}